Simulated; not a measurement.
{"formula": "Zn2Sn2SbP3", "space_group": "C2", "property": "surface energy and band edges", "of": {"face": "(0 0 1)", "terminations": ["half a plane of Sb, with Zn at 0.72 Å beneath it as cut", "half a plane of Sb, with Zn at 0.72 Å beneath it as cut"]}, "method": {"name": "r²SCAN+rVV10 on a slab, with HSE06 for the band edges that are marked so", "program": "dft", "known_error": "In our tests on ten faces, ionisation energies were on average 0.4 eV off in HSE06 and 0.8 in r²SCAN, and up to 1.1 and 1.7 too low (MgO), and seven faces' affinities 0.3 and 0.4 eV off on average, and up to 0.9 and 1.2; the surface energy is untested."}, "notes": ["The band edges are the crystal's own, and leave out the face's states in the gap, which either side may hold.", "The cut leaves half of one plane on each side, and a face that ends in a whole plane can have very different values.", "The cut breaks 5.3 Zn–P (2.39 Å), 2.7 Sn–Sb (2.75 Å) and 2.7 Zn–Sb (2.61 Å) bonds per nm², for the two new faces together.", "The slab's two sides end in the same planes, but their atoms may lie differently, so its energy and stress are their means, and any pair of numbers has one for each.", "The slab is bare and stoichiometric. A learned potential (PET-OMat) chose its cut and starting positions, from which r²SCAN+rVV10 relaxed it, with its middle held. A reconstruction may have been missed.", "The values leave out spin–orbit coupling.", "The remaining notes are on the crystal's structure and ground state.", "Without spin–orbit coupling, a narrow gap in r²SCAN+rVV10 of a compound of Sb, Te, Hg or Tl can be too wide as well as too narrow."], "caution": "Some of these results are doubtful; see the notes after them.", "values": {"mean_surface_energy_J_per_m2": 0.82, "ionisation_energy_eV": [4.5, 4.57], "electron_affinity_eV": [3.83, 3.89], "ionisation_energy_hse06_eV": [4.64, 4.69], "electron_affinity_hse06_eV": [3.58, 3.63], "empty_surface_states_below_conduction_bottom_eV": 0.46, "mean_tensile_surface_stress_averaged_over_directions_N_per_m": 2.1, "outer_atoms_move_out_from_slab_middle_A": [{"Sb": 0.04}, {"Sb": -0.05}]}, "structure": {"cell": {"a": 12.957, "b": 5.784, "c": 5.799, "beta": 116.56}, "sites": [["Zn", "4c", 0.1353, 0, 0.8619], ["Sn", "4c", 0.1284, 0.5349, 0.3912], ["Sb", "2a", 0, 0.2332, 0], ["P", "2b", 0, 0.7947, 0.5], ["P", "4c", 0.25, 0.2703, 0.7678]], "relaxed_in": "r²SCAN+rVV10", "starting_structure": "a calculated one from the Open Quantum Materials Database", "slab": {"atoms": 64, "thickness_A": 20.7, "surface_cell": {"a": 7.09, "b": 10.83, "gamma": 77.3}}}, "ground_state": {"method": "r²SCAN+rVV10", "program": "dft", "energy_above_hull_meV_per_atom": 32, "magnetic_order": "none"}, "notes_on_the_results": {"notes": ["Relaxing forms new Sb–P bonds of 2.67 Å.", "It moves Zn atoms by up to 1.1 Å, so the values are of a face that has rearranged, and may no longer end as it was cut.", "Another cut of this face gives 0.89 J/m², as the mean of its two sides.", "Another cut of this face gives 0.84 J/m²."]}, "run_times": {"this_property": ["The learned potential PET-OMat, first guess at the structure, which DFT may not use (8 atoms): 10 s on 4 vCPUs (AMD EPYC).", "The learned potential PET-OMat, screening and relaxations of candidate slabs, 3 runs (at most 128 atoms): from 56 s (1 face) to 3.3 min (15 faces) on 16 vCPUs (Intel Xeon), summing to 5.2 min.", "r²SCAN+rVV10 single point, 31 runs: from 12 s (16 atoms, 90 k-points) to 4.1 min (32 atoms, 80 k-points, cell with vacuum) on 16 vCPUs, summing to 35 min.", "r²SCAN+rVV10 single point, 5 runs: from 25 s (8 atoms, 140 k-points) to 79 s (48 atoms, 15 k-points, cell with vacuum) on 4 vCPUs, summing to 4.0 min.", "r²SCAN+rVV10 relaxation in a fixed cell (24 atoms, 16 k-points, cell with vacuum, 8 steps): 3.0 min on 4 vCPUs (Intel Xeon 6975P-C).", "r²SCAN+rVV10 relaxation in a fixed cell (24 atoms, 42 k-points, cell with vacuum, 4 steps): 6 s on one H100 GPU.", "r²SCAN+rVV10 relaxation in a fixed cell, 10 runs (cell with vacuum): from 22 s (24 atoms, 16 k-points, 4 steps) to 7.4 min (64 atoms, 12 k-points, 10 steps) on 16 vCPUs, summing to 22 min.", "HSE06 single point with band energies (8 atoms, 75 k-points, bands at 3 k-points): 18 s on 16 vCPUs (AMD EPYC).", "r²SCAN+rVV10 single point with band energies, 2 runs (8 atoms, bands at 1 k-point): 14 s (75 k-points) and 21 s (5×5×5 k-mesh) on 4 vCPUs (Intel Xeon).", "r²SCAN+rVV10 single point with band energies, 3 runs (64 atoms, cell with vacuum): from 91 s (15 k-points, bands at 18 k-points) to 4.6 min (15 k-points, bands at 22 k-points) on 16 vCPUs, summing to 10 min.", "HSE06 single point, 5 runs (cell with vacuum): from 84 s (24 atoms, 12 k-points) to 4.5 min (48 atoms, 6 k-points) on 16 vCPUs (Intel Xeon), summing to 16 min.", "Together these used 24 vCPU-hours and 6 s of an H100.", "These runs were for 7 cuts of its faces together."]}}